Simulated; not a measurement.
{"formula": "Sr2Ag2Ga", "space_group": "C2/m", "property": "optical response and colour of a metal", "method": {"name": "r²SCAN", "program": "dft", "known_error": "In our tests on 21 metals, its reflectance near 633 nm missed the measured one by 4 percentage points in the median, but by 19 to 28 in copper, TiN and AuAl₂, and in an earlier test by 38 in VN."}, "notes": ["The spectrum is that of independent particles, without local fields or spin–orbit coupling. The free electrons' damping isn't calculated, but taken as 0.1 eV. The transitions between bands are smeared by 0.1 eV, and their lifetimes, which would smooth peaks and dips, are left out.", "A reflectance is a flat surface's at normal incidence, and the colour is that of its mirror reflection in daylight. They and ε are means over polarisations. The film is free-standing and has that mean ε, and the sunlight is AM1.5G. The sphere is far smaller than the wavelength, and a value for a range is a mean over photon energy.", "r²SCAN puts the filled d bands of Ag too high, so any transitions from them begin too low, in a true metal by some tenths of an eV.", "The lowest plasmon is taken as the first energy at which ε₁ rises through zero with an ε₂ under 2, or under 5 if that zero is sharp. The strongest peak of energy loss can lie far higher. Over 8 eV ε₁ often grazes zero, so the plasmon can be many eV wide, and another zero could have counted. Its energy hasn't been tested against measurement."], "values": {"unscreened_plasma_energy_of_free_electrons_eV": 3.03, "least_unscreened_plasma_energy_over_polarisations_eV": 2.18, "polarisation_of_plasmon_and_onset": "in the direction in which the crystal conducts best", "lowest_plasmon_eV": 8.22, "interband_onset_eV": null, "reflectance_percent": {"450 nm": 59, "550 nm": 60, "633 nm": 60, "650 nm": 60}, "permittivity_at_633_nm": {"ε1": -6.3, "ε2": 13}, "interband_ε2": {"0.5 eV": 76, "0.75 eV": 39, "1 eV": 30, "1.25 eV": 19, "1.5 eV": 17, "2 eV": 13, "3 eV": 5.2, "5 eV": 3.5}, "plasmonic_quality_−ε1/ε2_at_633_nm": 0.48, "colour_CIELAB": {"L*": 82, "a*": 1, "b*": 1, "C*": 1}, "sunlight_absorbed_by_an_opaque_piece_percent": 37, "daylight_through_a_10_nm_film_percent": 36, "width_of_hyperbolic_range_eV": 0.0, "absorption_of_a_small_sphere_in_water_um2_per_um3": {"400 to 700 nm": 31, "700 to 1350 nm": 6.3}, "mean_interband_ε2_from_800_to_2500_nm": 32}, "structure": {"cell": {"a": 11.457, "b": 4.696, "c": 11.644, "beta": 118.04}, "sites": [["Sr", "4i", 0.0131, 0, 0.3401], ["Sr", "4i", 0.1962, 0, 0.1167], ["Ag", "4i", 0.3459, 0, 0.4411], ["Ag", "4i", 0.497, 0, 0.1203], ["Ga", "4i", 0.2742, 0, 0.6444]], "relaxed_in": "r²SCAN", "starting_structure": "a calculated one from the Alexandria database"}, "ground_state": {"method": "r²SCAN", "program": "dft", "energy_above_hull_meV_per_atom": 57, "magnetic_order": "none"}, "notes_on_the_results": {"notes": ["The free electrons' plasma energy is 3.03 eV (3.5 at 47° from c, 3.3 along b and 2.2 at 19° from a). The plasmon is given for light polarised in the direction in which the crystal conducts best. That polarisation's ε₁ first rises through zero at 4.73 eV, but with an ε₂ of 2.7 that is too damped to count as a plasmon. With such a loss a zero counts only if its width is under a fifth of its energy, and this one's width is 2.22 eV. The lowest zero that is sharp, or has little loss, is the plasmon at 8.22 eV.", "Up to 8 eV, the mean ε₂ of the transitions between bands has a local peak of 3.9 at 5.3 eV. For light polarised in the direction in which the crystal conducts best, the ε₂ of the transitions between bands is already over 1 at 0.3 eV, the lowest energy that is looked at, so no onset is given. A clear window, in which it stays under 1 just above the plasmon, is looked for only where the plasmon lies under 5 eV.", "At 633 nm, depending on the polarisation, the reflectance runs from 55 to 64%, a contrast of 9 points.", "Between 0.5 and 5 eV, a small sphere of it in water absorbs with its most prominent peak at 3.34 eV, where its cross-section for each volume is 94 μm² per μm³ and ε is −2.6 + 3.0i for the polarisation that absorbs most. The sphere's plasmon needs ε₁ near −3.5 and a small ε₂.", "From 4.16 eV to 5.32 eV, ε₁ is negative for one polarisation and positive for another, and that is the widest of several such stretches. But to count as hyperbolic it has to be larger in size than ε₂ in both, and no such range is 0.05 eV wide. Within that stretch it comes nearest at 4.58 eV, where ε is −0.66 + 3.0i at 19° from c and 0.71 + 3.2i along b."]}, "run_times": {"this_property": ["r²SCAN single point with independent-particle optics (10 atoms, 240 k-points, 120-point k-mesh for the optics, 168 bands, k·p interpolation between the k-points): 47 s on 16 vCPUs (AMD EPYC)."]}}